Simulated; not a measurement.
{"formula": "TlH2PO3", "space_group": "Pna2_1", "property": "large polarons", "method": {"name": "r²SCAN, by Fröhlich's model and Feynman's solution of it, from the band masses, the Born charges and the vibrations at Γ", "program": "dft", "known_error": "In our tests on six simple semiconductors and halides, the electrons' coupling lay within 20% of the value that follows from measurements in five (listed by Devreese, arXiv:cond-mat/0004497) and was half of it in CuCl (whose measured phonon we took from memory), and holes, edges of d or f bands and compounds of Pb, Bi or Po weren't tested."}, "notes": ["Spin–orbit coupling is left out. Where an edge is made of the levels of Tl, other than s levels, it can change that carrier's mass severalfold, and the other values change with the mass.", "Masses are in electron masses, at the polar phonons' energy from each band edge, and α is the Fröhlich coupling. The model leaves out short-range forces, which can trap a carrier whatever its α.", "Here k is in the reciprocal vectors of the cell that is given.", "The remaining notes are on the crystal's structure and ground state.", "The gap in r²SCAN is typically 20 to 30% too narrow, by our tests.", "With spin–orbit coupling a gap in r²SCAN is usually too narrow, so it needn't be nearer the real one than the gap without."], "caution": "Some of these results are doubtful; see the notes after them.", "structure": {"cell": {"a": 6.655, "b": 6.842, "c": 8.879}, "sites": [["Tl", "4a", 0.0079, 0.0556, 0], ["H", "4a", 0.0543, 0.3917, 0.3688], ["H", "4a", 0.2186, 0.6969, 0.2185], ["P", "4a", 0.0333, 0.5091, 0.747], ["O", "4a", 0.1334, 0.6535, 0.6438], ["O", "4a", 0.1491, 0.5885, 0.1606], ["O", "4a", 0.1671, 0.3507, 0.8133]], "relaxed_in": "r²SCAN", "starting_structure": "a calculated one from the Materials Cloud three-dimensional crystals database, as copied in the data set Massive Atomic Diversity"}, "values": {"electron_frohlich_coupling": 4.25, "electron_polaron_binding_meV": 154, "electron_polaron_mass_m_e": 2.3, "hole_frohlich_coupling": 8.84, "hole_polaron_binding_meV": null, "hole_polaron_mass_m_e": null, "mean_longitudinal_polar_phonon_meV": 34}, "ground_state": {"method": "r²SCAN", "program": "dft", "energy_above_hull_meV_per_atom": 9, "magnetic_order": "none"}, "notes_on_the_results": {"notes": ["ε∞ is 3.00 and ε₀ is 8.23, and 1/ε∞ − 1/ε₀, as a mean over directions, is 0.210. The longitudinal polar modes that screen most lie between 11 and 146 meV. One mean stands for them only roughly.", "Electrons, at Γ: the conductivity mass is 0.71, and α uses ⟨√m⟩² = 0.79. Summed over the polar modes, α is 4.25, and with a mean phonon of 34 meV the length √(ħ/2mω) is 11.9 Å. The polaron is bound by 154 meV, and its mass is 2.3. With the band's anisotropy, the coupling adds to the polaron's mass, to first order, as α = 4.89 would in a round band. By direction and band, the masses run from about 0.38 to 1.6 or more, so one mass stands for them only roughly.", "Holes, at a point near k = (0.03, 0.14, 0.04): the conductivity mass is 3.0, and α uses ⟨√m⟩² = 3.3. Summed over the polar modes, α is 8.84, and with a mean phonon of 34 meV the length √(ħ/2mω) is 5.8 Å. The polaron is bound by 378 meV, and its mass is 180. The polaron's binding and mass count as no value, since so strongly coupled a carrier may well trap itself and hop, which a large polaron's model doesn't describe.", "Each band within 0.12 eV of an edge is calculated out to 0.4 Å⁻¹ from it, and interpolated smoothly between the calculated directions. The conductivity mass is from the carriers' mean squared speed in those bands, by Boltzmann's weights. Their kT is set to two fifths of the phonons' energy, so that a parabolic band's current would be carried at that energy.", "For the coupling and the range of masses, a band is taken as a parabola in each direction, which understates α and the polaron's mass where it flattens further out. Where it doesn't reach the phonons' energy, the parabola is fitted where it comes nearest to that, and is rough. In the coupling, a split-off band counts by its Boltzmann factor at 300 K, or is left out if it's over 0.04 eV away and flat in some direction. A polaron's mass is the conductivity mass times the factor that Feynman's whole solution gives for the ellipsoid that best fits its band."]}, "run_times": {"this_property": ["r²SCAN DFPT Γ-point phonons, permittivity and Born charges with their ground state (28 atoms, 24 k-points, further k-points of its own for the field's response): 64 s on 16 vCPUs (AMD EPYC).", "r²SCAN single point with band energies, 2 runs (28 atoms, 24 k-points): 21 s (bands at 56 k-points) and 52 s (bands at 393 k-points) on 16 vCPUs (AMD EPYC).", "r²SCAN single point with band energies (28 atoms, 24 k-points, bands at 1 k-point): 17 s on 4 vCPUs (AMD EPYC).", "Together these used 38 vCPU-minutes."]}}